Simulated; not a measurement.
{"formula": "In3AsSe2S", "space_group": "Pmn2_1", "property": "surface energy and band edges", "of": {"face": "(1 0 0)", "termination": "In3AsSe2S, with In3AsSe2S at 2.06 Å beneath it as cut"}, "method": {"name": "r²SCAN+rVV10 on a slab", "program": "dft"}, "notes": ["The cut breaks 2.1 In–As (2.59 Å), 2.1 In–S (2.55 Å) and 2.1 In–Se (2.65 Å) bonds per nm², for the two new faces together.", "The slab is bare and stoichiometric. A learned potential (PET-OMat) chose its cut and starting positions, from which r²SCAN+rVV10 relaxed it, with its middle held."], "caution": "Some of these results are doubtful; see the notes after them.", "structure": {"cell": {"a": 4.116, "b": 16.499, "c": 5.856}, "sites": [["In", "2a", 0, 0.0679, 0], ["In", "2a", 0, 0.5658, 0.0231], ["In", "2a", 0, 0.8007, 0.0222], ["As", "2a", 0, 0.9323, 0.7688], ["Se", "2a", 0, 0.4264, 0.8072], ["Se", "2a", 0, 0.6832, 0.7476], ["S", "2a", 0, 0.1975, 0.7792]], "relaxed_in": "r²SCAN+rVV10", "starting_structure": "a calculated one, made by putting other elements into a structure from the Materials Project or the Crystallography Open Database and relaxing it with the learned potential PET-OMat", "slab": {"atoms": 70, "thickness_A": 20.6, "surface_cell": {"a": 5.86, "b": 16.5, "gamma": 90.0}}}, "values": {"surface_energy_J_per_m2": null, "ionisation_energy_eV": null, "electron_affinity_eV": null}, "ground_state": {"method": "r²SCAN+rVV10", "program": "dft", "energy_above_hull_meV_per_atom": 36, "magnetic_order": "none"}, "notes_on_the_results": {"notes": ["More than 3.5 Å below the face, neighbouring atoms move 0.5 Å against each other as the slab relaxes, so it may no longer be a piece of this crystal. So its figures are unreliable, and none is given as a value.", "The remaining notes are on the crystal's structure and ground state.", "In r²SCAN+rVV10, a gap as narrow as this crystal's is often half the real one, or less."], "on_the_method": {"known_error": "None applies, since it gives no value."}}, "run_times": {"this_property": ["The learned potential PET-OMat, first guess at the structure, which DFT may not use (14 atoms): 17 s on 4 vCPUs (Intel Xeon).", "The learned potential PET-OMat, screening and relaxations of candidate slabs, 3 runs (at most 128 atoms): from 77 s (1 face) to 5.5 min (14 faces) on 16 vCPUs, summing to 8.5 min.", "r²SCAN+rVV10 relaxation in a fixed cell (42 atoms, 8 k-points, cell with vacuum, 6 steps): 6 s on one H100 GPU.", "r²SCAN+rVV10 relaxation in a fixed cell, 7 runs (cell with vacuum): from 10 s (14 atoms, 24 k-points, 6 steps) to 5.2 min (70 atoms, 8 k-points, 9 steps) on 16 vCPUs, summing to 12 min.", "r²SCAN+rVV10 single point (42 atoms, 10 k-points, cell with vacuum): 4 s on one H100 GPU.", "r²SCAN+rVV10 single point, 7 runs (14 atoms): from 28 s (12 k-points, cell with vacuum) to 65 s (90 k-points) on 4 vCPUs (Intel Xeon), summing to 4.7 min.", "r²SCAN+rVV10 single point, 6 runs (cell with vacuum): from 15 s (42 atoms, 3 k-points) to 91 s (70 atoms, 10 k-points) on 16 vCPUs, summing to 4.9 min.", "r²SCAN+rVV10 single point with band energies, 4 runs (cell with vacuum): from 30 s (28 atoms, 35 k-points, bands at 33 k-points) to 6.4 min (70 atoms, 10 k-points, bands at 18 k-points) on 16 vCPUs, summing to 12 min.", "r²SCAN+rVV10 single point with band energies, 2 runs (14 atoms, bands at 1 k-point): 23 s (50 k-points) and 38 s (64 k-points) on 4 vCPUs (Intel Xeon).", "HSE06 single point with band energies (14 atoms, 50 k-points, bands at 1 k-point): 18 s on 32 vCPUs (AMD EPYC).", "HSE06 single point, 3 runs (cell with vacuum): from 18 s (14 atoms, 12 k-points) to 2.7 min (42 atoms, 3 k-points) on 16 vCPUs, summing to 3.8 min.", "Together these used 12 vCPU-hours and 10 s of an H100.", "These runs were for 4 cuts of its faces together."]}}